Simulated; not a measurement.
{"material": "amorphous SiO₂/largely crystalline HfO₂ with an oxide layer of 50% Al and 50% P", "family": "dipole layers between amorphous silica and largely crystalline hafnia", "design": {"dopant": "P", "codopant": "Al", "share": 50}, "added_cations_1e14_per_cm2": {"Al": 3.63, "P": 3.63}, "method": "Learned potentials made this structure. NEP89 quenched the two films, and PET-MAD relaxed them, and then, with every mass set to 25 u, melted the middle of the stack at 5000 K, held it at 3200 K for 4.5 ps, cooled it to 1400 K in 9 ps and then to 100 K, and relaxed it. r²SCAN at 500 eV (PAW, Γ point, dipole correction) then relaxed it for up to 12 steps, towards 0.12 eV/Å. Atoms tagged 0 stayed where the potentials put them, and those tagged 2 moved as one body. The undoped stacks' and crystalline oxides' values were calculated beforehand in the DFT code, with the same PAW files. A threshold shift is the vacuum step of a blank, which is the same stack with a layer of HfO₂, less this stack's. In trials with P alone, no chain of bonds joined the silica to the hafnia in 3 of 16 cells. The shift of such a cell is that of two separate faces with the oxide between them, and not of a bonded gate stack.", "check_against_measurements": "This method missed its check: for six elements, differences between mean shifts were 0.32 V off, where 0.25 was allowed and predicting no change gives 0.44. That supports a large change's direction, and not its size. The other quantities are unchecked. Measured with Al alone, in other stacks: +40 mV for each 10¹⁴/cm² (Suarez-Segovia et al., IEEE Electron Device Letters), and +0.12 V for 0.56 nm of its oxide (Zheng et al., IEEE Transactions on Electron Devices, 2022). No measured shift was compared for P.", "limits": "There is no silicon channel, gate metal or fixed charge, and the layer was put at the interface by hand. The potentials have no explicit long-range electrostatics. PET-MAD's energies favour large dipoles more than r²SCAN's do, so it probably exaggerates differences between layers. The slab's free faces can set its gap. The melt's height is fixed by an assumed volume for each oxide, which the added thickness mostly repeats.", "note": "This is one small glass. Its step scatters from glass to glass by 0.6 to 1.2 V, depending on the layer, so only the mean of many is a prediction. A state's shares are as the DFT code divides it among the atoms, and another division would give other shares.", "zero_of_the_shifts": "The blank only adds HfO₂ to HfO₂, which should shift nothing, yet its vacuum step lies 0.26 ± 0.05 V from that of the stack with no layer, for an unknown cause. So the zero of these shifts is unsure by about that much, and those from the blank were mostly more negative than the measured ones. This layer's mean shift is negative from the blank and positive from the stack with no layer, so the calculation doesn't show which way it moves a threshold.", "threshold_shift_of_all_cells_V": {"mean": -0.025, "standard_error": 0.11, "cells": 124, "mean_from_the_stack_with_no_layer": 0.246}, "r2SCAN": {"vacuum_step_hafnia_less_silica_eV": -1.155, "slab_gap_eV": 4.181, "highest_filled_state_shares": {"O": 0.95, "Si": 0.0, "Hf": 0.03, "Al": 0.01, "P": 0.0}, "lowest_empty_state_shares": {"O": 0.41, "Si": 0.0, "Hf": 0.59, "Al": 0.0, "P": 0.0}, "threshold_shift_V": -0.621, "largest_force_left_eV_per_angstrom": 0.569, "dopants": {"Al": {"effective_coordination_number": 4.24, "oxygen_bond_angstrom": 1.799, "share_of_its_oxygens_on_Si": 0.07, "share_of_its_oxygens_on_Hf": 0.67}, "P": {"effective_coordination_number": 3.97, "oxygen_bond_angstrom": 1.536, "share_of_its_oxygens_on_Si": 0.44, "share_of_its_oxygens_on_Hf": 0.31}}, "Si_O_Si_bridges": 43, "oxygens_on_one_Si": 11, "O_O_bonds": 0}, "structure_from_the_learned_potentials": {"cell_angstrom": [10.5, 10.5, 30.0], "elements": "O O Si O Si Si Si O O O O Si O O O O O O O Si O Si O Si O Si Si O O Si O Si O O O O O Si O O Si O Si Si O O Si O O O O Si Si O O O Si O Si O O O O O O O O Si O Si Si O O O O O Hf O O Hf Hf Hf O O Hf O O O O O Hf O O Hf Hf Hf Hf O O O O O Hf O Hf O O O Hf O O O O O O O Hf Hf Hf Hf Hf O Hf Hf O O O O O O Hf O O Hf O O O Hf O O Hf O O O O O O Al O O O O Al P O O P O O O Al Al O O P O O P", "tags": "101011100100100101101010100100100100001110111010000001001110011101100010112121111111211222211212121111211221211222221111112121111111211112211111111111111111111111111111", "positions_angstrom": [[3.64, 1.196, 10.093], [4.858, 1.587, 7.78], [5.039, 6.896, 9.658], [4.294, 5.002, 6.858], [9.45, 4.603, 12.615], [3.397, 1.694, 11.602], [1.543, 8.585, 13.695], [9.667, 4.363, 6.263], [8.791, 8.791, 8.406], [8.61, 4.692, 11.055], [9.619, 6.216, 7.926], [8.195, 3.984, 6.884], [4.4, 5.793, 10.693], [8.882, 0.385, 5.312], [7.023, 5.058, 6.528], [9.955, 6.128, 12.514], [2.601, 3.229, 6.047], [4.062, 0.665, 12.654], [8.004, 2.227, 10.726], [2.325, 1.642, 6.148], [10.343, 4.414, 14.104], [7.65, 1.052, 6.157], [10.444, 3.333, 11.92], [9.894, 7.629, 8.663], [5.656, 8.972, 12.726], [5.708, 5.776, 7.115], [1.197, 8.036, 6.387], [0.255, 6.106, 16.764], [0.794, 8.129, 7.984], [0.125, 5.529, 6.832], [5.977, 8.029, 10.388], [8.999, 10.402, 8.412], [2.305, 1.253, 7.751], [0.305, 8.508, 12.615], [0.942, 1.291, 5.405], [7.701, 0.554, 7.709], [5.988, 5.991, 8.703], [3.509, 1.893, 8.658], [7.386, 10.297, 11.379], [8.145, 7.963, 12.024], [5.03, 4.384, 11.227], [0.524, 9.231, 5.534], [6.807, 8.774, 11.601], [4.269, 9.632, 13.222], [0.86, 2.086, 13.95], [8.339, 3.732, 8.48], [0.651, 3.409, 15.027], [3.242, 3.494, 8.667], [4.696, 9.592, 7.224], [5.389, 7.23, 6.454], [7.774, 2.646, 6.105], [4.857, 0.524, 6.522], [4.173, 8.086, 7.131], [6.178, 3.847, 10.23], [3.883, 7.493, 8.625], [3.593, 0.827, 5.539], [7.821, 3.705, 10.068], [2.971, 8.749, 12.852], [9.735, 7.548, 11.84], [1.544, 5.079, 7.492], [6.196, 0.616, 5.624], [9.789, 0.98, 12.309], [3.944, 3.226, 11.655], [10.072, 7.509, 10.258], [0.556, 6.672, 5.766], [9.469, 0.3, 9.885], [8.009, 4.216, 13.437], [10.387, 0.167, 5.892], [2.803, 8.039, 6.271], [2.924, 4.26, 7.262], [8.604, 0.822, 11.119], [10.269, 0.291, 7.502], [4.949, 2.65, 21.346], [8.369, 1.059, 21.786], [5.999, 4.476, 22.865], [4.324, 4.662, 19.929], [1.724, 6.223, 23.841], [4.911, 6.34, 21.487], [7.155, 0.776, 15.821], [8.454, 7.785, 19.669], [1.372, 5.876, 20.048], [5.616, 9.704, 19.169], [0.104, 0.727, 18.211], [8.392, 7.862, 21.838], [9.41, 0.974, 23.619], [4.313, 8.096, 19.646], [0.54, 3.918, 19.823], [5.998, 0.976, 22.872], [8.196, 2.724, 23.966], [3.054, 7.974, 23.803], [6.887, 6.228, 22.246], [2.131, 1.316, 16.906], [6.187, 4.989, 15.048], [1.725, 9.72, 23.845], [3.824, 8.061, 21.759], [6.888, 2.725, 22.247], [8.86, 4.305, 19.814], [8.194, 6.218, 23.962], [8.515, 4.433, 21.838], [2.429, 6.113, 18.409], [7.938, 10.467, 18.088], [9.951, 9.17, 19.849], [9.411, 4.474, 23.606], [4.802, 2.603, 16.686], [5.208, 3.11, 18.926], [3.05, 0.972, 23.792], [10.473, 2.716, 22.903], [5.886, 4.996, 17.881], [6.888, 9.726, 22.25], [0.404, 0.934, 20.638], [2.391, 5.785, 21.85], [8.193, 9.72, 23.972], [10.472, 6.222, 22.906], [10.472, 9.72, 22.914], [5.997, 7.976, 22.873], [0.685, 4.469, 24.679], [4.026, 4.395, 21.993], [3.851, 1.035, 21.91], [1.409, 2.101, 19.163], [8.796, 1.685, 16.996], [0.925, 10.349, 16.443], [6.634, 7.916, 18.642], [9.41, 7.974, 23.615], [5.35, 6.36, 19.316], [3.052, 4.476, 23.791], [1.911, 7.837, 20.629], [2.785, 0.706, 19.847], [2.472, 9.818, 21.953], [7.001, 3.367, 20.151], [3.053, 3.102, 18.479], [2.117, 7.124, 16.718], [4.946, 9.794, 21.294], [0.684, 0.974, 24.688], [9.043, 0.528, 19.852], [1.607, 8.832, 17.605], [1.663, 7.378, 14.761], [7.221, 6.085, 20.232], [1.724, 2.721, 23.839], [0.683, 7.968, 24.687], [7.401, 9.643, 20.324], [1.417, 9.67, 20.041], [8.994, 2.429, 18.926], [5.539, 1.176, 19.173], [2.575, 2.737, 21.971], [1.43, 9.932, 14.578], [2.114, 3.776, 15.614], [1.727, 1.602, 11.719], [7.13, 4.927, 16.594], [6.517, 8.586, 15.869], [8.327, 6.108, 15.817], [4.845, 9.788, 17.273], [9.443, 10.298, 16.012], [7.801, 9.715, 16.445], [6.518, 4.196, 13.805], [4.461, 9.703, 14.859], [8.64, 5.205, 17.925], [5.014, 8.867, 16.075], [10.252, 2.709, 16.169], [7.434, 3.164, 16.567], [9.898, 6.274, 19.919], [6.175, 2.187, 15.719], [3.062, 2.77, 16.726], [4.155, 7.608, 16.262], [9.06, 7.73, 17.601], [0.45, 2.01, 12.486], [6.091, 2.736, 14.022], [5.712, 4.832, 12.65], [9.279, 6.337, 16.984]]}, "structure_after_r2SCAN": {"cell_angstrom": [10.5, 10.5, 30.0], "elements": "O O Si O Si Si Si O O O O Si O O O O O O O Si O Si O Si O Si Si O O Si O Si O O O O O Si O O Si O Si Si O O Si O O O O Si Si O O O Si O Si O O O O O O O O Si O Si Si O O O O O Hf O O Hf Hf Hf O O Hf O O O O O Hf O O Hf Hf Hf Hf O O O O O Hf O Hf O O O Hf O O O O O O O Hf Hf Hf Hf Hf O Hf Hf O O O O O O Hf O O Hf O O O Hf O O Hf O O O O O O Al O O O O Al P O O P O O O Al Al O O P O O P", "tags": "101011100100100101101010100100100100001110111010000001001110011101100010112121111111211222211212121111211221211222221111112121111111211112211111111111111111111111111111", "positions_angstrom": [[3.566, 1.178, 10.082], [4.858, 1.587, 7.78], [5.003, 6.887, 9.641], [4.294, 5.002, 6.858], [9.159, 4.617, 12.589], [3.203, 1.752, 11.542], [1.363, 8.502, 13.738], [9.667, 4.363, 6.263], [8.791, 8.791, 8.406], [8.328, 4.725, 11.05], [9.619, 6.216, 7.926], [8.195, 3.984, 6.884], [4.244, 5.781, 10.557], [8.882, 0.385, 5.312], [7.023, 5.058, 6.528], [9.687, 6.131, 12.509], [2.601, 3.229, 6.047], [3.839, 0.772, 12.635], [7.883, 2.227, 10.648], [2.325, 1.642, 6.148], [9.973, 4.386, 14.089], [7.65, 1.052, 6.157], [10.224, 3.409, 11.856], [9.894, 7.629, 8.663], [5.432, 9.079, 12.658], [5.708, 5.776, 7.115], [1.197, 8.036, 6.387], [-0.244, 6.851, 16.613], [0.794, 8.129, 7.984], [0.125, 5.529, 6.832], [5.886, 8.03, 10.39], [8.999, 10.402, 8.412], [2.305, 1.253, 7.751], [0.119, 8.48, 12.666], [0.942, 1.291, 5.405], [7.701, 0.554, 7.709], [5.988, 5.991, 8.703], [3.509, 1.893, 8.658], [7.249, 10.338, 11.344], [7.991, 8.028, 12.015], [4.85, 4.377, 11.089], [0.524, 9.231, 5.534], [6.648, 8.832, 11.602], [4.044, 9.739, 13.177], [0.75, 2.178, 13.849], [8.339, 3.732, 8.48], [0.46, 3.497, 14.939], [3.242, 3.494, 8.667], [4.696, 9.592, 7.224], [5.389, 7.23, 6.454], [7.774, 2.646, 6.105], [4.857, 0.524, 6.522], [4.173, 8.086, 7.131], [5.994, 3.768, 10.11], [3.883, 7.493, 8.625], [3.593, 0.827, 5.539], [7.659, 3.701, 10.016], [2.713, 8.903, 12.835], [9.564, 7.56, 11.84], [1.544, 5.079, 7.492], [6.196, 0.616, 5.624], [9.641, 1.04, 12.291], [3.732, 3.283, 11.562], [9.998, 7.509, 10.27], [0.556, 6.672, 5.766], [9.406, 0.305, 9.898], [7.71, 4.176, 13.408], [10.387, 0.167, 5.892], [2.803, 8.039, 6.271], [2.924, 4.26, 7.262], [8.48, 0.839, 11.087], [10.269, 0.291, 7.502], [4.432, 3.115, 21.301], [7.862, 1.531, 21.697], [5.506, 4.904, 22.741], [3.789, 5.066, 19.76], [1.231, 6.65, 23.718], [4.455, 6.753, 21.316], [6.824, 1.11, 15.839], [7.962, 8.305, 19.57], [0.85, 6.44, 19.93], [5.031, 10.14, 19.142], [0.282, 1.247, 18.283], [7.89, 8.322, 21.707], [8.916, 1.402, 23.496], [3.739, 8.502, 19.524], [0.018, 4.499, 19.926], [5.504, 1.404, 22.748], [7.702, 3.152, 23.842], [2.561, 8.402, 23.679], [6.394, 6.656, 22.123], [2.279, 1.429, 16.094], [5.87, 5.284, 14.845], [1.231, 10.148, 23.721], [3.212, 8.449, 21.621], [6.394, 3.153, 22.123], [8.374, 4.806, 19.679], [7.7, 6.646, 23.838], [8.035, 4.867, 21.708], [1.882, 6.519, 18.255], [7.721, 10.984, 18.043], [9.47, 9.67, 19.695], [8.918, 4.902, 23.483], [4.492, 3.041, 16.732], [4.758, 3.515, 18.823], [2.557, 1.4, 23.669], [9.98, 3.144, 22.779], [5.512, 5.443, 17.753], [6.394, 10.154, 22.126], [-0.069, 1.326, 20.682], [1.97, 6.362, 21.739], [7.7, 10.148, 23.849], [9.979, 6.649, 22.782], [9.978, 10.148, 22.791], [5.504, 8.404, 22.75], [0.191, 4.897, 24.556], [3.571, 4.883, 21.862], [3.423, 1.402, 21.816], [1.097, 2.708, 19.675], [8.453, 2.087, 16.889], [0.691, 10.892, 16.404], [6.1, 8.411, 18.636], [8.916, 8.402, 23.491], [4.871, 6.792, 19.16], [2.559, 4.904, 23.668], [1.331, 8.335, 20.45], [2.48, 1.122, 19.963], [2.008, 10.186, 21.892], [6.55, 3.772, 20.019], [2.503, 3.285, 18.358], [1.728, 7.646, 16.642], [4.458, 10.166, 21.234], [0.191, 1.402, 24.565], [8.604, 1.031, 19.829], [1.261, 9.338, 17.669], [1.686, 7.198, 14.649], [6.762, 6.496, 20.094], [1.23, 3.149, 23.716], [0.19, 8.396, 24.563], [6.908, 10.162, 20.204], [0.973, 10.183, 19.73], [8.686, 2.876, 18.82], [5.104, 1.61, 19.168], [1.975, 3.176, 21.698], [1.095, 9.639, 14.869], [1.827, 4.064, 15.532], [1.526, 1.697, 11.579], [6.728, 5.332, 16.432], [6.226, 8.955, 15.929], [7.857, 6.589, 15.64], [4.508, 10.288, 17.185], [9.156, 10.741, 15.988], [7.582, 10.034, 16.48], [6.214, 4.34, 13.717], [4.198, 9.87, 14.792], [8.241, 5.727, 17.754], [4.729, 9.228, 16.107], [10.187, 2.676, 16.105], [7.125, 3.568, 16.428], [9.383, 6.803, 19.751], [5.809, 2.49, 15.735], [2.716, 2.995, 16.624], [3.876, 7.996, 16.452], [8.411, 8.311, 17.414], [0.28, 2.102, 12.404], [5.649, 2.947, 14.029], [5.537, 4.918, 12.462], [8.772, 6.92, 16.806]]}, "run_times": ["melt and quench of 2 cells with the learned potential PET-MAD, 64 runs (168 atoms): 2,604 to 7,128 s each on 4 vCPUs (AMD EPYC, Intel Xeon).", "r²SCAN relaxation, 127 runs (168 atoms): 114 to 1,436 s each on 16 vCPUs (AMD EPYC, Intel Xeon).", "HSE06 single point, 4 runs (168 atoms): 409 to 771 s each on 16 vCPUs (AMD EPYC, Intel Xeon)."]}